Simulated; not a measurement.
{"formula": "Li2Mg3NpS6", "space_group": "C2/m", "property": "electric field gradients and quadrupole couplings", "method": {"name": "r²SCAN", "program": "dft", "known_error": "In our tests on 74 crystals, none a known magnet or with a U, 83 quadrupole couplings lay typically 10% from the measured ones, but small ones can be far off, and in four salts with nearly degenerate d orbitals Fe's Mössbauer splittings were mostly 1.6 to 3 times too large."}, "notes": ["The gradients are for atoms at rest. Vzz is the tensor's principal value of largest size. A coupling is the size of eQVzz/h, for the isotope's tabulated quadrupole moment Q (Stone, IAEA, INDC(NDS)-0833, 2021). A site's number counts its element's sites in the structure's order.", "Spin–orbit coupling is left out, which can move the gradients at and beside Np. In our tests it moved some heavy elements' by next to nothing, and Bi's in Bi₂Se₃ by over half.", "The gradients are those of the magnetic state, whose order, uneven filling of the orbitals or slight distortion can give a site a gradient or an asymmetry that the structure's symmetry forbids. Where it makes a site's atoms differ, the largest is given. An NQR line leaves out the hyperfine field of that order, which would split it.", "The remaining notes are on the crystal's structure and ground state.", "A partly filled 5f shell has several states in r²SCAN, and a calculation can end in one that is up to 0.1 eV per atom above the lowest, with another gap and another ranking of the magnetic orders.", "The ground state's moments on neptunium are the spins alone, without the orbital moments that spin–orbit coupling brings. The real moments on neptunium, and their order, may be quite different, or they may vanish.", "r²SCAN puts the filled 5f levels of neptunium too high and the empty ones too low, so the real gap may be much wider than r²SCAN's.", "With spin–orbit coupling a gap in r²SCAN is usually too narrow, so it needn't be nearer the real one than the gap without.", "r²SCAN can choose the wrong magnetic order, or give one to a crystal that really has none."], "structure": {"cell": {"a": 6.48, "b": 11.216, "c": 6.511, "beta": 109.46}, "sites": [["Li", "4g", 0, 0.166, 0], ["Mg", "2c", 0, 0, 0.5], ["Mg", "4h", 0, 0.3339, 0.5], ["Np", "2b", 0, 0.5, 0], ["S", "4i", 0.2525, 0, 0.2564], ["S", "8j", 0.2472, 0.1664, 0.7384]], "relaxed_in": "r²SCAN", "starting_structure": "a calculated one from the Alexandria database"}, "values": {"sites": {"Li": {"Vzz_1e21_V_per_m2": 0.008, "asymmetry": 0.41, "isotope": "7Li", "quadrupole_coupling_size_MHz": 0.0073, "highest_NQR_line_MHz": 0.0038}, "Mg1": {"Vzz_1e21_V_per_m2": 0.53, "asymmetry": 0.06, "Vzz_axis": "towards a neighbouring S", "isotope": "25Mg", "quadrupole_coupling_size_MHz": 2.53, "highest_NQR_line_MHz": 0.758}, "Mg2": {"Vzz_1e21_V_per_m2": -0.28, "asymmetry": 0.15, "Vzz_axis": "towards a neighbouring S", "isotope": "25Mg", "quadrupole_coupling_size_MHz": 1.33, "highest_NQR_line_MHz": 0.398}, "Np": {"Vzz_1e21_V_per_m2": null}, "S1": {"Vzz_1e21_V_per_m2": -0.41, "asymmetry": 0.17, "isotope": "33S", "quadrupole_coupling_size_MHz": 0.691, "highest_NQR_line_MHz": 0.347}, "S2": {"Vzz_1e21_V_per_m2": -0.26, "asymmetry": 0.2, "isotope": "33S", "quadrupole_coupling_size_MHz": 0.428, "highest_NQR_line_MHz": 0.216}}}, "ground_state": {"method": "r²SCAN", "program": "dft", "energy_above_hull_meV_per_atom": 0, "magnetic_order": "antiferromagnetic"}, "notes_on_the_results": {"notes": ["In 10²¹ V/m², Vzz comes out as −4.52 (asymmetry 0.34) at Np. That isn't given as a value, since the f shell may be partly filled, and this calculation can't be relied on for which of its orbitals are filled."]}, "run_times": {"this_property": ["r²SCAN single point with electric field gradients (24 atoms, 108 k-points, spin-polarised): 5.0 min on 16 vCPUs (Intel Xeon)."]}}